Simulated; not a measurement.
{"formula": "Ba3Cu2Fe2O5Se2", "space_group": "I4/mmm", "property": "refractive index and optical absorption", "method": {"name": "r²SCAN by independent particles, moved to HSE06's gap, without excitons, local fields, phonons or spin–orbit coupling", "program": "dft", "known_error": "We have no test on magnets, and in our tests on 54 other crystals with direct gaps over 1.2 eV, it missed the refractive index measured below the gap by 3% on average."}, "notes": ["HSE06 can hold up moments and open a false gap in a compound that is really a metal, as many with one d electron or a mixed valence are.", "The onsets share the error of HSE06's gap. In our tests on 44 magnetic insulators of 3d metals, HSE06 missed the measured gap, mostly an edge of absorption, by 0.7 eV on average, and was usually too wide.", "The remaining notes are on the crystal's structure and ground state.", "r²SCAN can choose the wrong magnetic order, or give one to a crystal that really has none."], "caution": "Some of these results are doubtful; see the notes after them.", "values": {"refractive_index_at_long_wavelengths": 2.47, "electronic_permittivity": 6.1, "refractive_index_at_589_nm": 2.65, "refractive_index_at_589_nm_by_polarisation": {"across c": 2.62, "along c": 2.7}, "birefringence_at_long_wavelengths": 0.031, "birefringence_at_589_nm": 0.083, "abbe_number": null, "onset_of_direct_absorption_at_1_per_μm_eV": 1.69, "onset_above_band_gap_eV": 0.2, "onset_of_direct_absorption_at_10_per_μm_eV": 3.28, "direct_absorption_at_589_nm_per_μm": 1.4, "efficiency_of_an_ideal_solar_cell_0.5_μm_thick_by_direct_absorption_percent": 23.7}, "structure": {"cell": {"a": 4.025, "c": 28.463}, "sites": [["Ba", "2a", 0, 0, 0], ["Ba", "4e", 0, 0, 0.1387], ["Cu", "4d", 0, 0.5, 0.25], ["Fe", "4e", 0, 0, 0.434], ["O", "2b", 0, 0, 0.5], ["O", "8g", 0, 0.5, 0.076], ["Se", "4e", 0, 0, 0.3017]], "relaxed_in": "r²SCAN", "starting_structure": "a calculated one from the Open Quantum Materials Database"}, "ground_state": {"method": "r²SCAN", "program": "dft", "energy_above_hull_meV_per_atom": 9, "magnetic_order": "antiferromagnetic"}, "notes_on_the_results": {"notes": ["Every transition is moved up by 1.21 eV, which makes the least direct gap 1.49 eV, as in HSE06. That is also its band gap.", "The transition across r²SCAN's least direct gap is forbidden or nearly so: its Kane energy 2|p|²/m is under 0.01 eV. The first transition at that point whose mean Kane energy is 1 eV or more lies 1.72 eV higher.", "The polarisations' onsets lie close together: their spread, from where one reaches 1 per μm to where all do, is 0.04 eV.", "Up to 8 eV, the mean ε₂, smoothed by 0.1 eV, has peaks of 0.74 at 2.4 eV, 4.0 at 3.5 eV and 10 at 4.7 eV.", "Light of 589 nm lies above the direct gap, so the index there is the real part of a complex one, which we haven't tested and which can change fast with the wavelength. The mean index rises by 0.0850 from 656 to 486 nm, for an Abbe number of 19.4, which doesn't count, since the crystal absorbs at or near those wavelengths.", "Sunlight (AM1.5G) offers 29.5 mA/cm² above the band gap of 1.49 eV, of which a film 500 nm thick on a mirror, with no reflection at its front, absorbs 21.8. With only the radiative loss of a perfect absorber with that gap, a film's efficiency would be 23.7%. That is as uncertain as the absorption near the edge.", "The shift exceeds the gap that it corrects, so the strength of the absorption near the edge is uncertain. Where that absorption is strong, the index is uncertain too, even at long wavelengths. In a magnet one shift for all transitions is crude, and those within an ion's own shell, which colour many such crystals, are missing.", "The remaining notes are on the crystal's structure and ground state.", "Without a U, the gap in r²SCAN of a compound with moments on an open d shell can be several times too narrow."]}, "run_times": {"this_property": ["HSE06 single point with band energies (28 atoms, 20 k-points, bands at 4 k-points, spin-polarised): 51 s on 32 vCPUs (AMD EPYC).", "r²SCAN single point with independent-particle optics (28 atoms, 80 k-points, 40-point k-mesh for the optics, 306 bands, k·p interpolation between the k-points, spin-polarised): 1.7 min on 16 vCPUs (AMD EPYC).", "r²SCAN single point with independent-particle optics (28 atoms, 80 k-points, 1 k-point for the optics, 83 empty bands, spin-polarised): 90 s on 16 vCPUs (AMD EPYC).", "Together these used 78 vCPU-minutes."]}}